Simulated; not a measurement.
{"formula": "Pt4Au5", "space_group": "I4/mmm", "property": "relaxed structure and formation energy", "method": {"name": "r²SCAN", "program": "our DFT code", "known_error": "On alloys and other crystals with few anions or none in our tests, it missed measured formation enthalpies by 0.05 eV per atom and volumes by 1.5% on average. Its competing phases and elements may have used any of our builds. Put on one zero, their energies agreed within 0.13 meV per atom in nine of ten, but about one magnetic run in fifty ended in another state."}, "notes": ["A learned potential took the relaxation's first steps, and DFT finished it. No distortion of lower symmetry was looked for, except any that an order of spins or orbitals brings, so the crystal may be unstable against one.", "The values with spin–orbit coupling rest on a further run, with no atom moved. All the others leave it out. In our tests on six compounds, our DFT code and VASP differed by 0.01 eV per atom on average in the coupling's effect on the formation energy.", "The hull is built from a list of measured and predicted phases of these elements, in the same method. Most of those were relaxed by a learned potential and then loosely by DFT, which in a few left the potential's cell as it was.", "In our tests the cohesive energies of 22 transition metals missed by 0.4 eV per atom on average, and a compound carries its elements' errors in proportion.", "The states at the Fermi level are averaged over about 0.1 eV.", "A label such as Au1 counts that element's sites, in the structure's order.", "The formation energy is relative to fcc Pt and fcc Au.", "Our list of phases has no other structure of this formula, so none was compared."], "structure": {"cell": {"a": 8.605, "c": 4.002}, "sites": [["Pt", "8i", 0.3394, 0, 0], ["Au", "2a", 0, 0, 0], ["Au", "8h", 0.3323, 0.3323, 0]], "relaxed_in": "r²SCAN", "before_relaxation": {"source": "a calculated one from the Alexandria database", "space_group": "I4/mmm", "cell": {"a": 8.774, "c": 3.964}, "sites": [["Pt", "8i", 0.3402, 0, 0], ["Au", "2a", 0, 0, 0], ["Au", "8h", 0.3323, 0.3323, 0]]}}, "values": {"formation_energy_eV_per_atom": 0.041, "energy_above_hull_meV_per_atom": 41, "cohesive_energy_eV_per_atom": 4.38, "band_gap_eV": 0.0, "states_at_fermi_level_per_eV_per_atom": 0.65, "unenhanced_sommerfeld_coefficient_mJ_per_K2_per_mol_of_atoms": 1.53, "density_g_per_cm3": 19.78, "volume_Å3_per_atom": 16.46, "magnetic_order": "none", "formation_energy_with_spin_orbit_eV_per_atom": 0.03, "band_gap_with_spin_orbit_eV": 0.0, "states_at_fermi_level_with_spin_orbit_per_eV_per_atom": 0.61, "dimensions_of_bonding": 3, "is_polar": false, "nearest_neighbours_Å": {"Pt–Pt": 2.76, "Au–Au": 2.83}, "neighbours": {"Pt": "5 Pt (1 at 2.76 and 4 at 2.80 Å) and 7 Au (2 at 2.86, 4 at 2.88 and 1 at 2.92 Å) [cuboctahedron]", "Au1": "8 Au at 2.86 Å and 4 Pt at 2.92 Å [cuboctahedron]", "Au2": "6 Au (2 at 2.83, 2 at 2.86 and 2 at 2.89 Å) and 6 Pt (2 at 2.86 and 4 at 2.88 Å) [cuboctahedron]"}, "lowest_mixture_of_other_formulas": [{"formula": "Au", "share_of_atoms": 0.556}, {"formula": "Pt", "share_of_atoms": 0.444}], "energy_above_that_mixture_meV_per_atom": 41}, "notes_on_the_results": {"notes": ["The relaxed crystal is itself among the listed phases, one from Alexandria.", "No lower state came from starting with parallel or opposed spins."]}, "run_times": {"relaxation_and_ground_state": ["The learned potential PET-MAD, first guess at the structure, which DFT may not use (9 atoms): 12 s on 4 vCPUs (AMD EPYC).", "Our DFT code, r²SCAN single point, 10 runs: from 7 s (9 atoms, 192 k-points, light settings) to 21 s (18 atoms, 96 k-points, spin-polarised, light settings) on 4 vCPUs, summing to 2.4 min.", "Our DFT code, r²SCAN single point (18 atoms, 96 k-points, spin-polarised, light settings): 25 s on 16 vCPUs (AMD EPYC).", "Our DFT code, r²SCAN relaxation, 2 runs (9 atoms): 9 s (320 k-points, 6 steps) and 10 s (648 k-points, 5 steps) on 16 vCPUs (AMD EPYC).", "Our DFT code, r²SCAN single point with band energies (9 atoms, 320 k-points, bands at 150 k-points): 10 s on 16 vCPUs (AMD EPYC).", "Our DFT code, r²SCAN single point with density of states (9 atoms, 192 k-points, 1,536-point k-mesh for the density of states): 14 s on 4 vCPUs (Intel Xeon).", "Our DFT code, r²SCAN+SOC single point with density of states (9 atoms, 192 k-points, 1,536-point k-mesh for the density of states): 23 s on 16 vCPUs (AMD EPYC).", "Together these used 32 vCPU-minutes."]}}